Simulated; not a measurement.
{"formula": "C24H20BCs", "space_group": "I-42m", "property": "Pockels effect", "method": {"name": "r²SCAN perturbation theory for χ⁽²⁾, the Raman tensors and the Born charges, and r²SCAN+rVV10 finite displacements for the vibrations at Γ, in a clamped cell at 0 K and at low optical frequency", "program": "The DFT code, with our own scripts for combining those by Veithen, Gonze and Ghosez's formula", "known_error": "In our tests on ten bulk crystals with gaps over 1.5 eV in r²SCAN, a main entry was typically 16% from the measured one and 0.6 to 1.3 times it, but three or four times off against films of AlN and GaN, and other entries were rougher."}, "notes": ["r is in Voigt's notation, with x, y and z along a, b and c. Symmetry gives the entries that aren't listed, and all change sign in the inverted crystal.", "Each largest value is over all polarisations of the light and directions of the field. The field's sense, which isn't given, is the one that makes r positive, and its parts' signs follow that.", "A field E changes the refractive index n by −n³rE/2.", "The groups that contain hydrogen are held in one orientation here. In a real crystal such groups often turn or are disordered, which can average their share of the effect away.", "The remaining notes are on the crystal's structure and ground state.", "The gap in r²SCAN+rVV10 is typically 20 to 30% too narrow, by our tests."], "values": {"largest_r_pm_per_V": 0.67, "largest_n3r_pm_per_V": 2.95, "largest_n3r_over_the_permittivity_along_the_field_pm_per_V": 1.02, "of_the_largest_r": {"light_polarised": "at θ = 54° from z and φ = 45° from x", "field": "at θ = 57° from z and φ = 45° from x", "electrons_part_pm_per_V": 0.4, "ions_part_pm_per_V": 0.27, "clamped_permittivity_along_the_field": 2.91, "vibrations_that_give_most": [{"frequency_cm-1": 88, "part_pm_per_V": 0.21, "kinetic_energy": "81% on C and 14% on H"}, {"frequency_cm-1": 125, "part_pm_per_V": -0.18, "kinetic_energy": "84% on C and 11% on H"}, {"frequency_cm-1": 105, "part_pm_per_V": 0.12, "kinetic_energy": "66% on Cs and 30% on C"}]}, "r_pm_per_V": {"r41": -0.59, "r63": -0.56}, "electrons_parts_pm_per_V": {"r41": -0.35, "r63": -0.34}, "ions_parts_pm_per_V": {"r41": -0.24, "r63": -0.22}, "refractive_indices_for_light_polarised": {"across c": 1.645, "along c": 1.628}}, "structure": {"cell": {"a": 11.036, "c": 8.295}, "sites": [["Cs", "2a", 0, 0, 0], ["B", "2b", 0, 0, 0.5], ["C", "8i", 0.0829, 0.0829, 0.3785], ["C", "8i", 0.2116, 0.2116, 0.1347], ["C", "16j", 0.0408, 0.1933, 0.3154], ["C", "16j", 0.1032, 0.2568, 0.1963], ["H", "8i", 0.2408, 0.2408, 0.5393], ["H", "16j", 0.0447, 0.2295, 0.6418], ["H", "16j", 0.0662, 0.341, 0.1496]], "relaxed_in": "r²SCAN+rVV10", "starting_structure": "a measured one from the Crystallography Open Database"}, "ground_state": {"method": "r²SCAN+rVV10", "program": "dft", "energy_above_hull_meV_per_atom": 133, "magnetic_order": "none"}, "notes_on_the_results": {"notes": ["The electrons' response keeps r²SCAN's own gap, which is about 4.1 eV on its k-mesh, though a mesh can miss the band edges. The cell is clamped, as above its acoustic resonances, so the part that a piezoelectric strain adds is left out.", "An assumed error of 0.06 eV/Å² in the force constants could change the largest r by about 0.21 pm/V.", "The product n³r is largest for about the same light and field as r.", "The ratio of n³r to the clamped permittivity along the field is largest for about the same light and field as r.", "The remaining notes are on the crystal's structure and ground state.", "Its volume ends 6% smaller than in the measured structure from which it began. The calculation leaves out thermal and zero-point expansion."]}, "run_times": {"this_property": ["r²SCAN DFPT Raman tensors and χ⁽²⁾ with their ground state (46 atoms, 2×2×2 k-mesh, 3×3×3 k-mesh for the density and further k-points of its own for the field's response): 31 s on 16 vCPUs (AMD EPYC).", "r²SCAN+rVV10 finite-difference Γ-point phonons with their ground state (46 atoms, 3×3×3 k-mesh): 3.7 min on 16 vCPUs (Intel Xeon).", "r²SCAN DFPT permittivity and Born charges with their ground state (46 atoms, 3×3×3 k-mesh, further k-points of its own for the field's response): 17 s on 16 vCPUs (AMD EPYC).", "Together these used 72 vCPU-minutes."]}}